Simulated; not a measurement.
{"formula": "Cs2UTe3O12", "space_group": "R-3m", "property": "magnetic ground state among collinear orders", "method": {"name": "r²SCAN", "program": "dft", "known_error": "On compounds of Ce, Yb and the actinides in our tests, it told rightly whether a magnet has a net moment or is an antiferromagnet in 29 of 41, and gave moments to 30 of 43 that have no magnetic order. Its competing phases and elements may have used any of our builds. Put on one zero, their energies agreed within 0.13 meV per atom in nine of ten, but about one magnetic run in fifty ended in another state."}, "notes": ["The moments are spins alone, and a site's is that within a sphere whose radius is about 0.4 of its atom's shortest bond.", "The values with spin–orbit coupling rest on a further run, with no atom moved and the spins started along c. All the others leave it out. A small change in an actinide's spin doesn't show that the coupling matters little.", "The polarisation is averaged over about 0.1 eV.", "A partly filled 5f shell has several states in r²SCAN, and a calculation can end in one that is up to 0.1 eV per atom above the lowest, with another gap and another ranking of the magnetic orders.", "The moments on uranium are the spins alone, without the orbital moment, which opposes the spin and is usually as large or larger. The real moments on uranium, and their order, may be quite different, or they may vanish.", "r²SCAN can give a metal moments that are too large, or that the real one lacks, and can choose the wrong order."], "caution": "Some of these results are doubtful; see the notes after them.", "structure": {"cell": {"a": 7.365, "c": 18.998}, "sites": [["Cs", "6c", 0, 0, 0.38], ["U", "3a", 0, 0, 0], ["Te", "9d", 0.5, 0, 0.5], ["O", "18h", 0.1295, 0.8705, 0.1842], ["O", "18h", 0.1357, 0.8643, 0.9331]], "relaxed_in": "r²SCAN", "starting_structure": "a calculated one from the Alexandria database"}, "values": {"magnetic_order": "ferromagnetic", "kind_of_order_is_decided_in_this_method": false, "net_moment_μB_per_formula_unit": 1.15, "magnetisation_T": 0.045, "site_moments_μB": {"U": 0.94}, "spin_polarisation_at_fermi_level_percent": 3, "with_spin_orbit": {"sizes_of_spin_moments_μB": {"U": 0.87}, "net_spin_moment_μB_per_formula_unit": 1.06}, "without_it_on_the_same_k_points": {"sizes_of_spin_moments_μB": {"U": 0.94}, "net_spin_moment_μB_per_formula_unit": 1.12}, "list_of_orders": [{"order": "parallel spins", "energy_meV_per_magnetic_atom": 0}, {"order": "spins opposed in 2/3 of the U–U pairs at 7.36 Å and 2/3 at 7.63 Å", "energy_meV_per_magnetic_atom": 0.9}, {"order": "spins opposed in 2/3 of the U–U pairs at 7.36 Å and 1/3 at 7.63 Å", "energy_meV_per_magnetic_atom": 2.5}, {"order": "spins opposed in none of the U–U pairs at 7.36 Å and all at 7.63 Å", "energy_meV_per_magnetic_atom": 5.1}]}, "ground_state": {"method": "r²SCAN", "program": "dft", "energy_above_hull_meV_per_atom": 9}, "notes_on_the_results": {"notes": ["By their coarse meshes of k-points, the list's energies can be several meV off.", "The magnetic order is undecided, since the lowest states are too close to rank with confidence. One of them has opposed spins and no net moment, and the values are for another.", "This is the lowest state found from five collinear starts. The list's distances and energies, per U, are from rougher runs with fewer k-points, on the structure relaxed from parallel spins. With the full k-points, and relaxed only where that promised a gain, the best other state lies 0.1 meV per U higher. The list leaves out the state without moments, which lies at +545.", "The ground state's Fermi level lies about 0.9 eV above a gap of about 1.6 eV, with 2 electrons between them for every 18 atoms. r²SCAN puts the filled 5f levels of uranium too high and the empty ones too low, which can close a gap, and then makes its magnetic order and spin polarisation unreliable. Such salts are usually insulators, so the real crystal may well have a gap."]}}